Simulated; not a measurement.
{"material": "amorphous SiO₂/largely crystalline HfO₂ with an oxide layer of 50% W and 50% Zr, at 10.9×10¹⁴ cations/cm²", "family": "thinner and thicker dipole layers between amorphous silica and largely crystalline hafnia", "design": {"dopant": "Zr", "codopant": "W", "share": 50, "cations": 12}, "added_cations_1e14_per_cm2": {"W": 5.44, "Zr": 5.44}, "method": "Learned potentials made this structure. NEP89 quenched the two films, and PET-MAD relaxed them, and then, with every mass set to 25 u, melted the middle of the stack at 5000 K, held it at 3200 K for 4.5 ps, cooled it to 1400 K in 9 ps and then to 100 K, and relaxed it. r²SCAN at 500 eV (PAW, Γ point, dipole correction) then relaxed it for up to 12 steps, towards 0.12 eV/Å. Atoms tagged 0 stayed where the potentials put them, and those tagged 2 moved as one body. The undoped stacks' and crystalline oxides' values were calculated beforehand in the DFT code, with the same PAW files. A threshold shift is the vacuum step of a blank, which is the same stack with a layer of HfO₂, less this stack's. The blank's layer has as many cations as this one. What HSE06 adds to the blank is taken from a blank with eight. No cell was tested for whether bonds still join the silica to the hafnia.", "check_against_measurements": "At this dose the method failed its check. With La, Al and Y, mean shifts from the blank were 0.37 V off, where predicting no shift gives 0.29, though the three came out in the measured order. From the stack with no layer, which wasn't the check's zero, they were 0.20 V off. The measured values were interpolated or scaled from other doses, and the other elements and quantities are unchecked at this one. No measured shift was compared for W. No measured shift was compared for Zr.", "limits": "There is no silicon channel, gate metal or fixed charge, and the layer was put at the interface by hand. The potentials have no explicit long-range electrostatics. PET-MAD's energies favour large dipoles more than r²SCAN's do, so it probably exaggerates differences between layers. The slab's free faces can set its gap. The melt's height is fixed by an assumed volume for each oxide, which the added thickness mostly repeats.", "note": "This is one small glass. Its step scatters from glass to glass by 0.6 to 1.2 V, depending on the layer, so only the mean of many is a prediction. A state's shares are as the DFT code divides it among the atoms, and another division would give other shares.", "zero_of_the_shifts": "The blank only adds HfO₂ to HfO₂, which should shift nothing, yet its vacuum step lies 0.41 ± 0.05 V from that of the stack with no layer, for an unknown cause. So the zero of these shifts is unsure by about that much, and those from the blank were mostly more negative than the measured ones. This layer's mean shift is negative from the blank and positive from the stack with no layer, so the calculation doesn't show which way it moves a threshold.", "threshold_shift_of_all_cells_V": {"mean": -0.16, "standard_error": 0.068, "cells": 128, "mean_from_the_stack_with_no_layer": 0.25}, "r2SCAN": {"vacuum_step_hafnia_less_silica_eV": -1.403, "slab_gap_eV": 2.893, "highest_filled_state_shares": {"Si": 0.0, "O": 0.94, "Hf": 0.0, "W": 0.01, "Zr": 0.04}, "lowest_empty_state_shares": {"Si": 0.01, "O": 0.4, "Hf": 0.02, "W": 0.54, "Zr": 0.03}, "threshold_shift_V": -0.112, "largest_force_left_eV_per_angstrom": 0.093, "dopants": {"W": {"effective_coordination_number": 4.91, "oxygen_bond_angstrom": 1.862, "share_of_its_oxygens_on_Si": 0.12, "share_of_its_oxygens_on_Hf": 0.47}, "Zr": {"effective_coordination_number": 5.51, "oxygen_bond_angstrom": 2.098, "share_of_its_oxygens_on_Si": 0.27, "share_of_its_oxygens_on_Hf": 0.4}}, "Si_O_Si_bridges": 39, "oxygens_on_one_Si": 18, "O_O_bonds": 0}, "structure_from_the_learned_potentials": {"cell_angstrom": [10.5, 10.5, 32.0], "elements": "Si Si O O O Si O Si Si O O Si O O Si O O O O O O Si O O Si Si Si Si O O O Si O O O O Si O Si O O O O O Si O O O Si O O Si O Si O O Si O O O Si O Si O O O O O Si O Si O Hf O Hf O O O O O O O O O Hf Hf Hf Hf O O O O O O O Hf Hf Hf O O O O O Hf Hf O O O O Hf O Hf O O O Hf O Hf Hf O Hf O O Hf O O O O Hf Hf Hf O Hf O O O O O Hf O Hf O O O O O O O O O O O O W W O O O O O Zr W O O O Zr O O Zr O Zr W O O W O Zr O O O O O W Zr O O", "tags": "110100111011100001001011010000100110001000000011011111000101111100111011111111111121212121222112112221222221222212122122121212212121112121111222111111111111111111111111111111111111111111", "positions_angstrom": [[4.946, 10.14, 15.198], [5.749, 7.503, 9.692], [6.332, 1.3, 5.38], [2.032, 5.387, 12.914], [5.314, 8.679, 8.588], [4.929, 1.329, 6.234], [9.626, 3.765, 11.212], [8.062, 3.895, 10.793], [3.074, 5.581, 16.865], [9.841, 3.925, 7.107], [7.312, 2.589, 11.358], [9.848, 0.197, 12.262], [1.54, 3.129, 11.566], [1.359, 10.039, 5.627], [8.41, 9.022, 7.574], [3.289, 8.158, 5.807], [5.456, 6.79, 6.603], [7.456, 5.179, 11.579], [3.045, 9.826, 7.82], [9.927, 9.384, 7.145], [4.486, 6.635, 10.188], [8.284, 3.799, 7.569], [4.809, 1.507, 12.268], [8.821, 0.962, 13.24], [10.483, 0.13, 6.272], [4.393, 3.0, 12.885], [7.74, 1.018, 6.154], [6.879, 6.454, 7.298], [4.402, 2.863, 6.314], [0.426, 1.409, 7.142], [10.347, 1.177, 11.046], [3.821, 6.833, 6.586], [3.861, 0.31, 5.544], [7.918, 3.251, 14.483], [10.259, 5.542, 14.53], [8.003, 7.577, 6.969], [0.567, 2.962, 7.533], [3.082, 6.84, 8.065], [0.235, 2.711, 10.713], [7.867, 2.301, 7.141], [8.279, 9.181, 9.166], [9.19, 0.723, 5.401], [6.716, 6.516, 8.917], [3.444, 5.372, 5.96], [4.472, 10.071, 8.593], [1.948, 3.514, 6.959], [0.762, 2.974, 21.112], [4.21, 0.085, 10.094], [2.856, 9.693, 6.19], [3.346, 2.877, 14.11], [6.618, 0.006, 11.248], [3.44, 5.802, 9.251], [6.65, 8.078, 10.903], [5.203, 10.045, 18.224], [8.104, 3.951, 9.161], [0.556, 2.949, 9.152], [3.469, 4.04, 6.909], [6.041, 3.321, 16.936], [7.447, 10.14, 6.936], [2.587, 7.927, 13.701], [4.169, 8.022, 13.309], [4.391, 9.298, 12.301], [2.371, 4.504, 11.608], [5.949, 0.645, 14.469], [3.98, 4.497, 8.414], [5.157, 0.792, 7.768], [2.242, 5.372, 10.24], [8.992, 9.473, 11.592], [4.985, 0.07, 11.498], [7.414, 4.981, 6.873], [7.691, 9.323, 10.694], [2.142, 4.476, 16.005], [7.883, 1.385, 22.519], [1.228, 1.532, 14.891], [8.038, 6.922, 22.451], [3.955, 10.319, 21.199], [9.57, 8.167, 22.97], [4.522, 4.986, 21.26], [7.013, 6.485, 19.24], [2.512, 2.135, 22.914], [0.632, 0.641, 19.256], [9.377, 0.32, 22.075], [2.486, 9.573, 26.611], [5.959, 7.768, 22.938], [2.484, 2.888, 25.086], [7.088, 1.845, 13.189], [5.984, 8.137, 25.091], [5.037, 6.056, 19.422], [4.234, 6.734, 24.605], [6.196, 0.218, 22.369], [9.486, 9.569, 26.616], [7.734, 9.256, 24.799], [2.484, 1.512, 26.558], [9.462, 5.535, 22.538], [8.825, 4.694, 16.868], [4.236, 0.223, 26.183], [5.71, 7.241, 16.196], [0.669, 4.667, 22.378], [2.485, 6.763, 26.561], [0.734, 9.256, 24.796], [0.737, 6.735, 24.604], [1.228, 6.219, 21.145], [0.734, 4.006, 24.793], [5.984, 2.889, 25.086], [7.736, 0.222, 26.184], [2.482, 4.321, 26.612], [7.733, 6.736, 24.605], [3.618, 2.086, 16.751], [4.233, 1.485, 24.602], [7.735, 5.472, 26.184], [0.737, 1.484, 24.6], [9.485, 2.888, 25.085], [7.55, 7.725, 17.034], [5.986, 4.317, 26.615], [7.944, 7.068, 14.063], [4.234, 5.472, 26.186], [7.736, 1.484, 24.601], [4.318, 1.391, 22.415], [0.735, 5.472, 26.183], [9.485, 6.759, 26.558], [0.578, 1.38, 22.471], [4.235, 4.007, 24.798], [2.479, 7.915, 22.927], [9.485, 8.138, 25.09], [1.387, 10.159, 21.781], [4.238, 9.259, 24.794], [9.485, 1.508, 26.554], [9.665, 7.094, 17.883], [2.486, 8.139, 25.088], [2.353, 10.279, 19.838], [0.736, 0.223, 26.182], [0.347, 7.943, 15.008], [3.792, 6.376, 22.575], [4.758, 2.448, 20.759], [5.984, 9.566, 26.62], [8.618, 9.629, 18.677], [9.485, 4.319, 26.613], [2.47, 5.039, 23.124], [5.66, 9.013, 21.29], [5.878, 2.817, 22.95], [0.782, 8.194, 21.862], [5.986, 1.507, 26.553], [7.735, 4.007, 24.796], [5.982, 6.758, 26.561], [4.993, 6.679, 12.978], [4.821, 7.246, 17.9], [0.944, 4.582, 19.026], [4.087, 6.101, 15.74], [6.82, 5.552, 15.568], [3.896, 3.972, 11.71], [5.616, 1.085, 18.451], [1.483, 8.444, 19.867], [3.613, 9.866, 18.404], [2.325, 2.66, 15.698], [7.674, 3.448, 16.268], [6.953, 5.237, 21.9], [6.082, 9.163, 19.259], [4.373, 7.448, 20.788], [1.067, 2.494, 17.257], [0.007, 7.167, 12.292], [0.796, 6.665, 19.058], [0.862, 6.687, 13.659], [2.67, 2.042, 19.332], [9.579, 7.353, 20.24], [2.041, 6.645, 17.495], [9.674, 0.6, 17.816], [0.205, 10.189, 16.468], [9.602, 2.485, 18.955], [6.686, 5.676, 13.332], [9.56, 2.735, 23.04], [8.861, 6.564, 15.782], [8.214, 7.86, 19.009], [5.776, 3.61, 13.427], [7.537, 8.267, 20.949], [6.168, 3.771, 21.24], [5.549, 9.651, 16.661], [1.357, 9.819, 14.858], [3.799, 4.783, 18.153], [8.364, 1.865, 16.763], [6.014, 4.125, 19.41], [5.089, 8.55, 14.614], [3.354, 10.339, 15.124], [0.853, 2.791, 19.096], [4.58, 2.731, 18.588], [0.601, 10.108, 13.075], [7.586, 2.658, 20.99]]}, "structure_after_r2SCAN": {"cell_angstrom": [10.5, 10.5, 32.0], "elements": "Si Si O O O Si O Si Si O O Si O O Si O O O O O O Si O O Si Si Si Si O O O Si O O O O Si O Si O O O O O Si O O O Si O O Si O Si O O Si O O O Si O Si O O O O O Si O Si O Hf O Hf O O O O O O O O O Hf Hf Hf Hf O O O O O O O Hf Hf Hf O O O O O Hf Hf O O O O Hf O Hf O O O Hf O Hf Hf O Hf O O Hf O O O O Hf Hf Hf O Hf O O O O O Hf O Hf O O O O O O O O O O O O W W O O O O O Zr W O O O Zr O O Zr O Zr W O O W O Zr O O O O O W Zr O O", "tags": "110100111011100001001011010000100110001000000011011111000101111100111011111111111121212121222112112221222221222212122122121212212121112121111222111111111111111111111111111111111111111111", "positions_angstrom": [[5.191, 10.093, 15.13], [5.766, 7.517, 9.695], [6.332, 1.3, 5.38], [2.154, 5.33, 12.887], [5.314, 8.679, 8.588], [4.929, 1.329, 6.234], [9.738, 3.743, 11.214], [8.181, 3.906, 10.785], [3.534, 5.545, 16.775], [9.841, 3.925, 7.107], [7.426, 2.603, 11.34], [9.977, 0.125, 12.24], [1.67, 3.071, 11.527], [1.359, 10.039, 5.627], [8.41, 9.022, 7.574], [3.289, 8.158, 5.807], [5.456, 6.79, 6.603], [7.651, 5.222, 11.589], [3.045, 9.826, 7.82], [9.927, 9.384, 7.145], [4.498, 6.648, 10.185], [8.284, 3.799, 7.569], [4.95, 1.544, 12.22], [8.96, 0.886, 13.224], [10.483, 0.13, 6.272], [4.592, 3.051, 12.81], [7.74, 1.018, 6.154], [6.879, 6.454, 7.298], [4.402, 2.863, 6.314], [0.426, 1.409, 7.142], [10.451, 1.132, 11.036], [3.821, 6.833, 6.586], [3.861, 0.31, 5.544], [8.22, 3.185, 14.382], [10.21, 5.632, 14.128], [8.003, 7.577, 6.969], [0.567, 2.962, 7.533], [3.082, 6.84, 8.065], [0.329, 2.67, 10.713], [7.867, 2.301, 7.141], [8.279, 9.181, 9.166], [9.19, 0.723, 5.401], [6.716, 6.516, 8.917], [3.444, 5.372, 5.96], [4.472, 10.071, 8.593], [1.948, 3.514, 6.959], [1.478, 3.062, 21.044], [4.263, 0.103, 10.096], [2.856, 9.693, 6.19], [3.554, 2.92, 14.021], [6.718, 0.018, 11.229], [3.459, 5.81, 9.246], [6.69, 8.078, 10.901], [5.699, 9.962, 18.089], [8.104, 3.951, 9.161], [0.556, 2.949, 9.152], [3.469, 4.04, 6.909], [6.537, 3.233, 16.838], [7.447, 10.14, 6.936], [2.766, 7.895, 13.666], [4.345, 8.002, 13.252], [4.502, 9.315, 12.277], [2.487, 4.451, 11.566], [6.131, 0.622, 14.363], [3.98, 4.497, 8.414], [5.157, 0.792, 7.768], [2.272, 5.354, 10.235], [9.077, 9.42, 11.576], [5.085, 0.095, 11.475], [7.414, 4.981, 6.873], [7.752, 9.308, 10.7], [2.516, 4.459, 15.987], [8.59, 1.306, 22.364], [1.546, 1.498, 14.846], [8.819, 6.89, 22.181], [4.634, 10.358, 21.006], [10.3, 8.148, 22.81], [5.367, 5.003, 21.211], [7.479, 6.546, 19.232], [3.238, 2.176, 22.785], [1.141, 0.715, 19.285], [10.125, 0.278, 21.969], [3.234, 9.533, 26.461], [6.639, 7.657, 22.728], [3.232, 2.849, 24.935], [7.271, 1.83, 13.156], [6.732, 8.098, 24.941], [5.551, 6.036, 19.271], [4.982, 6.694, 24.455], [6.857, 0.174, 22.262], [10.234, 9.529, 26.466], [8.482, 9.216, 24.648], [3.232, 1.473, 26.408], [10.202, 5.522, 22.583], [9.336, 4.785, 16.714], [4.984, 0.184, 26.033], [6.175, 7.236, 15.994], [1.43, 4.761, 22.305], [3.233, 6.723, 26.41], [1.482, 9.216, 24.645], [1.485, 6.696, 24.454], [1.828, 6.314, 21.036], [1.482, 3.966, 24.642], [6.732, 2.85, 24.935], [8.484, 0.182, 26.034], [3.23, 4.281, 26.462], [8.481, 6.696, 24.455], [4.055, 2.106, 16.615], [4.981, 1.445, 24.451], [8.483, 5.433, 26.034], [1.485, 1.444, 24.45], [10.233, 2.849, 24.935], [7.951, 7.714, 17.01], [6.734, 4.278, 26.464], [7.795, 7.293, 14.288], [4.982, 5.433, 26.036], [8.484, 1.445, 24.451], [5.032, 1.403, 22.247], [1.483, 5.432, 26.033], [10.233, 6.72, 26.408], [1.288, 1.415, 22.354], [4.983, 3.967, 24.647], [3.27, 7.953, 22.81], [10.233, 8.099, 24.939], [2.165, 10.22, 21.711], [4.986, 9.219, 24.644], [10.233, 1.469, 26.404], [10.153, 7.213, 17.765], [3.234, 8.099, 24.938], [2.922, 10.339, 19.727], [1.484, 0.184, 26.031], [0.504, 7.872, 14.925], [4.617, 6.412, 22.444], [5.392, 2.48, 20.597], [6.732, 9.527, 26.469], [9.178, 9.656, 18.592], [10.233, 4.279, 26.462], [3.246, 5.114, 22.968], [6.292, 9.008, 21.145], [6.633, 2.806, 22.772], [1.559, 8.266, 21.837], [6.734, 1.467, 26.402], [8.483, 3.967, 24.645], [6.73, 6.718, 26.41], [5.169, 6.662, 12.896], [5.361, 7.204, 17.758], [1.523, 4.635, 18.922], [4.556, 6.038, 15.634], [7.263, 5.398, 15.513], [4.039, 3.993, 11.633], [6.078, 1.012, 18.295], [1.92, 8.532, 19.787], [4.119, 9.755, 18.307], [2.663, 2.627, 15.668], [8.144, 3.516, 16.154], [7.878, 5.104, 21.61], [6.654, 9.128, 19.1], [4.955, 7.456, 20.633], [1.489, 2.411, 17.22], [0.354, 7.311, 12.04], [1.272, 6.739, 18.977], [1.013, 6.71, 13.47], [3.226, 2.021, 19.2], [9.944, 7.048, 20.143], [2.554, 6.651, 17.435], [10.203, 0.7, 17.803], [0.661, 10.134, 16.497], [10.162, 2.606, 18.99], [6.863, 5.679, 13.328], [10.224, 2.675, 22.891], [9.246, 6.664, 15.733], [8.681, 7.9, 18.91], [5.974, 3.656, 13.375], [8.222, 8.447, 20.823], [6.921, 3.727, 21.016], [5.967, 9.592, 16.506], [1.626, 9.821, 14.805], [4.297, 4.738, 18.038], [8.96, 1.996, 16.727], [6.629, 4.12, 19.216], [5.257, 8.526, 14.535], [3.603, 10.313, 15.15], [1.41, 2.86, 19.084], [5.136, 2.706, 18.444], [0.742, 10.054, 13.05], [8.2, 2.456, 20.743]]}, "run_times": ["melt and quench of 2 cells with the learned potential PET-MAD, 64 runs (186 atoms): 4,592 to 6,851 s each on 4 vCPUs (AMD EPYC).", "r²SCAN relaxation, 128 runs (186 atoms): 148 to 1,033 s each on 16 vCPUs (AMD EPYC, Intel Xeon).", "HSE06 single point, 4 runs (186 atoms): 611 to 1,264 s each on 16 vCPUs (AMD EPYC, Intel Xeon)."]}